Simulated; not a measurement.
{"formula": "InGeS3", "space_group": "P-31m", "property": "point defect", "of": {"defect": "O on S's site"}, "method": {"name": "r²SCAN+rVV10 supercell at one k-point, searched from several starting structures in PBEsol, corrected for its size, and set against HSE06's band edges", "program": "VASP 6.6.1, with our DFT code for the band edges and the permittivity, and pydefect 0.10.1 for the correction"}, "notes": ["Charges from +2 to −2 were calculated, in a supercell of 60 atoms whose images lie 10.9 Å apart. There, at one mean-value k-point, away from Γ, VASP relaxed 16 defect structures with PBEsol, and then, with r²SCAN+rVV10, the best at each charge that the defect held. A relaxation stops, often at its first step in the second functional, once it is predicted to gain under 4 meV more in the first or 8 meV in the second, and that gain is counted. One that runs out of steps may have up to 50 meV left. The size correction (after Kumagai and Oba) uses a static permittivity of 5.4 to 15.0 by axis.", "An electron that might trap itself beside it wasn't sought. Only the nearest neighbours are listed, so longer bonds may be left out.", "The remaining notes are on the crystal's structure and ground state.", "The gap in r²SCAN+rVV10 is typically 20 to 30% too narrow, by our tests."], "caution": "Some of these results are doubtful; see the notes after them.", "structure": {"cell": {"a": 6.298, "c": 6.549}, "sites": [["In", "2c", "1/3", "2/3", 0], ["Ge", "2e", 0, 0, 0.1782], ["S", "6k", 0.3433, 0, 0.2581]], "relaxed_in": "r²SCAN+rVV10", "starting_structure": "a calculated one from the Alexandria database"}, "values": {"stable_charges": null, "transition_levels": null, "formation_energy_with_fermi_level_at_valence_band_top_eV": null, "formation_energy_with_fermi_level_in_mid_gap_eV": null}, "ground_state": {"method": "r²SCAN+rVV10", "program": "our DFT code", "energy_above_hull_meV_per_atom": 6, "magnetic_order": "none"}, "notes_on_the_results": {"notes": ["The band edges are HSE06's, by our DFT code, 1.9 eV apart. Aligned by the mean electrostatic potential, HSE06's valence-band top lies 0.31 eV below r²SCAN+rVV10's, and its conduction-band bottom 0.15 eV above r²SCAN+rVV10's, whose gap is 1.45 eV with the supercell's settings. Unless it is said below, a deep level stays put while those edges move, so its depth changes by that edge's shift.", "The defect's levels aren't settled, since the search for a trapped hole found only one that has at most a quarter of its orbital on any one atom, and whose depth this method can't give.", "What follows is what came out all the same, and none of it is settled. The states that are counted give no level in the gap.", "At a charge of 0, it has 1 Ge at 1.84 Å and 2 In at 2.30 Å, where S had 1 Ge at 2.22 Å and 2 In at 2.67 Å, and lies 0.6 Å off the site.", "At a charge of −2 it can rearrange, but the best such structure that was found misses being stable by 0.20 eV where it comes nearest: it has 1 Ge at 2.01 Å and 2 In at 2.17 Å, where S had 1 Ge at 2.22 Å and 2 In at 2.67 Å, and lies 0.6 Å off the site, and one Ge atom has moved 0.8 Å towards the defect's site.", "Formation energy, not settled: 1.14 eV with the Fermi level in mid-gap (1.14 eV at the valence-band top and 1.14 eV at the conduction-band bottom), under the conditions of growth that favour the defect most, with chemical potentials, counted from the elements at 0 K, of −2.85 eV for O and −0.61 eV for S, in equilibrium with elemental Ge, solid In₂S₃ from the Materials Project and solid GeO₂ from the Materials Project.", "These further numbers aren't settled. At a charge of +1 the search for a trapped hole found one that is bound by 0.27 eV, but only 17% of it lies on its leading atom. The distortion that traps the hole costs 0.41 eV, so that its light would peak at 1.23 eV.", "The remaining notes are on the crystal's structure and ground state.", "The crystal lies 6 meV per atom above another structure of this formula, one from our own calculations in space group R-3."], "on_the_method": {"known_error": "This sort of defect wasn't checked systematically, but donors' levels deeper than 0.1 eV were 0.4 eV from measured ones on average, and anion vacancies' 0.6 eV; formation energies were 0.5 eV off for Schottky and Frenkel pairs, nearly all in halides, and a like calculation of neutral oxygen vacancies was 0.8 eV off."}}, "run_times": {"this_property": ["Our DFT code, r²SCAN single point, 2 runs (10 atoms): 7 s (4×4×4 k-mesh) and 10 s (192 k-points) on 4 vCPUs (AMD EPYC).", "Our DFT code, r²SCAN single point with band energies, 2 runs (10 atoms, 4×4×4 k-mesh): 9 s (bands at 15 k-points) and 14 s (bands at 63 k-points) on 4 vCPUs (AMD EPYC).", "Our DFT code, HSE06 single point with band energies (10 atoms, 81 k-points, bands at 1 k-point): 60 s on 16 vCPUs (Intel Xeon).", "Our DFT code, r²SCAN single point with band energies (10 atoms, 96 k-points, bands at 4 k-points): 8 s on 4 vCPUs (Intel Xeon).", "Our DFT code, r²SCAN DFPT Γ-point phonons, permittivity and Born charges with their ground state (10 atoms, 81 k-points, further k-points of its own for the field's response): 93 s on 4 vCPUs (Intel Xeon 6975P-C).", "pydefect, finite-size charge corrections, 27 runs: 2 to 7 s each on 4 vCPUs, summing to 1.7 min.", "Its runs, timed or not, include those on the perfect crystal, and any on an element, but not those behind its hull of competing phases."]}}